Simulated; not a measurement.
{"formula": "MgGaIO6", "space_group": "P-31c", "property": "band gap", "method": {"name": "HSE06, without phonons or spin–orbit coupling, but for the values that name the coupling", "program": "dft", "known_error": "In our tests on crystals other than halides to which it gave 4 to 6 eV, HSE06 missed 14 measured band gaps by 0.4 eV on average, nearly always too narrow, and 28 edges of absorption by as much, either way."}, "notes": ["HSE06's band edges were sought on its k-mesh, at points where the ground state's bands lie at or near their edges, and where its own levels pointed to a narrower gap. So a place that symmetry doesn't fix is usually taken from those bands, and is only rough.", "The change that spin–orbit coupling makes to the gap is from HSE06 made self-consistent with it.", "Coordinates of k are in the reciprocal axes of the conventional cell."], "values": {"band_gap_eV": 4.34, "gap_type": "indirect", "valence_top_at": "near k = (0.65, −0.31, 0.41)", "conduction_bottom_at": "Γ", "least_direct_gap_eV": 4.43, "least_direct_gap_at": "Γ", "band_gap_with_spin_orbit_eV": 4.35, "least_direct_gap_with_spin_orbit_eV": 4.43}, "structure": {"cell": {"a": 5.01, "c": 9.053}, "sites": [["Mg", "2b", 0, 0, 0], ["Ga", "2c", "1/3", "2/3", 0.25], ["I", "2d", "2/3", "1/3", 0.25], ["O", "12i", 0.0144, 0.362, 0.6344]], "relaxed_in": "r²SCAN", "starting_structure": "a calculated one from the Alexandria database"}, "ground_state": {"method": "r²SCAN", "program": "dft", "energy_above_hull_meV_per_atom": 0, "band_gap_eV": 3.12, "band_gap_with_spin_orbit_eV": 3.13, "magnetic_order": "none"}, "run_times": {"this_property": ["HSE06 single point with band energies (18 atoms, 32 k-points, bands at 1 k-point): 8 s on 16 vCPUs (AMD EPYC).", "HSE06+SOC single point with band energies (18 atoms, 32 k-points, bands at 1 k-point): 2.7 min on 16 vCPUs (Intel Xeon).", "Together these used 45 vCPU-minutes."]}}